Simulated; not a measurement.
{"formula": "ScAgGe", "space_group": "P-62m", "property": "phonon-limited electrical resistivity", "method": {"name": "An attempt at harmonic phonons and their coupling to the electrons by linear response in r²SCAN, without spin–orbit coupling, and then at the Boltzmann equation, whose result our own script scales to the converged plasma energy", "program": "dft"}, "notes": ["The DFT code relaxed the crystal again in r²SCAN, where its volume is the same. Linear response gave its harmonic phonons and their coupling to the electrons, on a mesh that stands for a supercell 12 Å wide. The electrons' smearing of 0.4 eV, with which the phonons were calculated, can hide a weak charge-density wave. For the sums over the Fermi surface, the phonons and their coupling were interpolated onto a much denser mesh."], "caution": "Some of these results are doubtful; see the notes after them.", "structure": {"cell": {"a": 6.886, "c": 4.027}, "sites": [["Sc", "3f", 0.4163, 0, 0], ["Ag", "3g", 0.746, 0, 0.5], ["Ge", "1a", 0, 0, 0], ["Ge", "2d", "1/3", "2/3", 0.5]], "relaxed_in": "r²SCAN", "starting_structure": "a calculated one from the Materials Project"}, "values": {"resistivity_300K_microohm_cm": null}, "ground_state": {"method": "r²SCAN", "program": "dft", "energy_above_hull_meV_per_atom": 0, "magnetic_order": "none"}, "notes_on_the_results": {"notes": ["No value is given. It is a semimetal or a poor metal, with a plasma energy of 1.3 eV in r²SCAN, whose few carriers depend too much on the functional and the mesh.", "The run's numbers follow all the same. They may be far off.", "By the Boltzmann equation, phonons give a perfect crystal 78.6 μΩ cm at 300 K, as the inverse of its mean conductivity. It is 146 in the plane of a and b, and 40.8 along c.", "Carriers, in r²SCAN: a plasma energy of 1.31 eV, 0.14 states per eV per atom at the Fermi level, and a root mean square speed of 0.30 × 10⁶ m/s. The plasma energy is a root mean square over directions. It is 0.919 in the plane of a and b, and 1.87 along c. The density of states is averaged over much less than 0.1 eV, and a mean over that range differs from it.", "Scattering: λ = 0.10, and λ_tr = 0.12 with each collision counted by how much it turns the current. Half of λ_tr comes from phonons under 20.9 meV. The lifetime, by Drude's formula, is 36.2 fs.", "In μΩ cm, the resistivity is 1207 λ_tr over the square of the plasma energy in eV, times 0.95 for how fully 300 K excites the phonons, and times 1.01 for the rest: the current favours the states that scatter least, and the bands change within kT of the Fermi level. With only the temperature and the phonons' excitation changed, as in Ziman's formula, it rises by 0.367% per K at 300 K, and falls to 11.3 μΩ cm at 77 K, where that formula errs high. Half of the resistivity at 77 K comes from phonons under 13.7 meV.", "The mean free path, weighted by the current, is 12.6 nm. A square wire 8 nm wide along c, the best of three directions at right angles, would have 68.0 μΩ cm, if its walls scatter every electron diffusely. Wires in other directions may differ: in our two tests on cubic metals, they gave up to 7% more in NiAl, and about twice as much in ReO₃.", "By Drude's formula, the resistivity is scaled from the plasma energy on the Fermi surface's mesh to the converged one. The mean free path isn't scaled, and its change with the mesh isn't given. With an eighth of the points on the mesh for the Fermi surface, the resistivity comes out 2% lower, and changes by up to 3% along single directions, and the wire's differs by 1%. The density of states on the mesh for the Fermi surface is 4% below the converged one, so λ is probably about as much too low. The figure that is given for the states at the Fermi level is the converged one, and not the mesh's. The phonons' own mesh wasn't refined. At q = (0, 0, 0.5) and q = (0.5, 0, 0.5) in the reciprocal axes of the cell that is given, where a distortion would double the primitive cell, the phonons are merely interpolated, so an instability there could be missed."], "on_the_method": {"known_error": "In our tests it gave 0.35 to 1.6 times the measured resistivities of 37 compounds, and typically 0.85 times. Those runs had passed the checks that this one failed."}}, "run_times": {"this_property": ["r²SCAN single point (9 atoms, 96 k-points): 10 s on 4 vCPUs (Intel Xeon Platinum 8488C).", "r²SCAN single point (9 atoms, 588 k-points): 3 s on one H100 GPU.", "r²SCAN relaxation (9 atoms, 324 k-points, 2 steps): 15 s on 4 vCPUs (Intel Xeon 6975P-C).", "r²SCAN DFPT electron–phonon coupling with its ground state, Boltzmann resistivity and Eliashberg equations (9 atoms, 324 k-points, 12-point q-mesh, 6,144-point fine k- and q-mesh): 8.7 min on 60 vCPUs (AMD EPYC).", "Together these used 8.7 vCPU-hours and 3 s of an H100."]}}